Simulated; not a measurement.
{"formula": "RbGaThBr6", "space_group": "P-31c", "property": "orbital make-up of the electronic states", "method": {"name": "r²SCAN+rVV10, with Löwdin's projections of the states", "program": "our DFT code", "known_error": "In our tests on 61 crystals, our DFT code and VASP agreed within 0.05 eV on a centre and 1 point on a share nine times in ten, but another choice of orbitals often changes a share by 10 to 60% of itself, and typically moves a centre by 0.1 eV, or by 0.3 for an early metal's d and 0.7 for a metal's p."}, "notes": ["Our DFT code projects the states on free atoms' orbitals, made orthogonal by Löwdin's method, and our own script averages over energy, so counts and shares are approximate.", "A shell's centre is the mean energy of the middle 80% of its filled states, over all its element's atoms, and its marks are the means around their 10% and 90% points. Its count includes its share of the bonds, so a formally empty shell has one too.", "Energies are from the valence-band top, and states are counted down to −12 eV, or −17 for Rb 4p, Ga 4s, Ga 4p, Th 6d and Br 4p. A shell may have gaps between its marks, so its centre is a mean and needn't be a level. Weight in a distant band can pull a mark far out, and the centre too.", "The shares of the highest filled and the lowest empty state are means over any states that are degenerate with them. Those within 0.3 eV can differ, since a flatter band nearby can outweigh that state.", "In reality the 5f states of Th are much changed by spin–orbit coupling and by correlation, which are left out, so their figures are only a rough guide.", "The rest of the states lies in shells that aren't named, such as most elements' outer s, or in no orbital, as between the atoms. Most metals' empty p shells aren't projected on, so their neighbours' counts and shares take in part of that weight.", "The d shell of Th is wide enough to take in part of the neighbours' states, so its weight in the filled states can be too high.", "The f shell of Th is empty in the free atom, so its count is mixed in from other states, and its weight in the filled states depends much on the projection.", "r²SCAN puts the empty f levels of Th too low, so their share of the lowest empty states can be too high.", "These states are calculated without spin–orbit coupling, which would split Br 4p, Rb 4p, Th 5f and Th 6d.", "The remaining notes are on the crystal's structure and ground state.", "The gap of a halide in r²SCAN+rVV10 is typically 25 to 35% too narrow, by our tests.", "With spin–orbit coupling a gap in r²SCAN+rVV10 is usually too narrow, so it needn't be nearer the real one than the gap without."], "values": {"filled_shells": {"Rb 4p": {"electrons_per_atom": 6.0, "centre_eV": -9.81, "lower_mark_eV": -9.9, "upper_mark_eV": -9.8}, "Ga 4s": {"electrons_per_atom": 2.0, "centre_eV": -2.5, "lower_mark_eV": -4.4, "upper_mark_eV": 0.0}, "Ga 4p": {"electrons_per_atom": 0.9, "centre_eV": null, "lower_mark_eV": null, "upper_mark_eV": -1.7}, "Th 6d": {"electrons_per_atom": 2.1, "centre_eV": null, "lower_mark_eV": null, "upper_mark_eV": -1.6}, "Th 5f": {"electrons_per_atom": 0.6, "centre_eV": -1.64, "lower_mark_eV": -2.2, "upper_mark_eV": -0.7}, "Br 4p": {"electrons_per_atom": 5.3, "centre_eV": -1.96, "lower_mark_eV": -3.1, "upper_mark_eV": -1.2}}, "shares_within_0.3_eV_of_the_valence_band_top_percent": {"Br 4p": 48, "Ga 4s": 42, "Th 6d": 5, "Th 5f": 3, "the rest": 2}, "shares_within_0.3_eV_of_the_conduction_band_bottom_percent": {"Th 5f": 94, "Br 4p": 2, "Ga 4p": 1, "the rest": 2}, "shares_of_the_highest_filled_state_percent": {"Br 4p": 48, "Ga 4s": 42, "Th 6d": 5, "Th 5f": 3, "the rest": 2}, "shares_of_the_lowest_empty_state_percent": {"Th 5f": 95, "Ga 4p": 2, "the rest": 2}}, "structure": {"cell": {"a": 7.804, "c": 13.497}, "sites": [["Rb", "2b", 0, 0, 0], ["Ga", "2c", "1/3", "2/3", 0.25], ["Th", "2d", "2/3", "1/3", 0.25], ["Br", "12i", 0.0221, 0.3809, 0.6297]], "relaxed_in": "r²SCAN+rVV10", "starting_structure": "a calculated one from the Alexandria database"}, "ground_state": {"method": "r²SCAN+rVV10", "program": "our DFT code", "energy_above_hull_meV_per_atom": 86, "magnetic_order": "none"}, "notes_on_the_results": {"notes": ["Part of Ga 4p lies far down, among the s bands, which pull its lower mark down to −14.0 eV, and can pull its centre too, which comes out at −3.95 eV, so neither is given as a value.", "Part of Th 6d lies far down, among the s bands, which pull its lower mark down to −14.2 eV, and can pull its centre too, which comes out at −3.88 eV, so neither is given as a value.", "The highest energy at which Rb 4p holds most of the states is −9.77 eV, and the next band begins 5.35 eV above that."]}, "run_times": {"this_property": ["Our DFT code, r²SCAN+rVV10 single point with density of states (18 atoms, 48 k-points, 320-point k-mesh for the density of states): 43 s on 16 vCPUs (Intel Xeon)."]}}